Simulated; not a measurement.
{"formula": "BaMgAg2", "space_group": "Pmmn", "property": "plasma frequency and Fermi velocity", "method": {"name": "r²SCAN", "program": "The DFT code and BoltzTraP2 26.3.1", "known_error": "In our tests on 28 metals, its plasma frequencies missed the measured ones by 13% in the median and were mostly too high, most of all in the magnets Fe and FeSn, at 1.7 and 2.6 times the measured."}, "notes": ["BoltzTraP2 interpolated the bands from 2673 irreducible k-points. The sums over the Fermi surface are at 300 K, without spin–orbit coupling. The plasma frequency is Drude's, unscreened. All electrons are taken to have one mean free path λ, which isn't calculated. Correlations that make electrons heavier are left out."], "caution": "The crystal's structure or ground state is in some doubt; see the notes after the results.", "structure": {"origin_choice": 2, "cell": {"a": 4.849, "b": 7.57, "c": 6.271}, "sites": [["Ba", "2a", 0.25, 0.25, 0.1389], ["Mg", "2b", 0.25, 0.75, 0.3663], ["Ag", "4e", 0.25, 0.0568, 0.6222]], "relaxed_in": "r²SCAN", "starting_structure": "a calculated one from the Alexandria database"}, "values": {"plasma_frequency_eV": 4.14, "rms_fermi_velocity_1e5_m_per_s": 5.83, "resistivity_times_mean_free_path_1e-16_ohm_m2": 18.2, "lowest_plasma_frequency_eV": 2.13, "highest_plasma_frequency_eV": 5.07, "resistivity_times_mean_free_path_along_best_axis_1e-16_ohm_m2": 12.8, "resistivity_times_mean_free_path_along_worst_axis_1e-16_ohm_m2": 51.3}, "ground_state": {"method": "r²SCAN", "program": "dft", "energy_above_hull_meV_per_atom": 26, "magnetic_order": "none"}, "notes_on_the_results": {"notes": ["The plasma frequency is 5.07 eV along a, 4.60 along b and 2.13 along c, with a root mean square of 4.14. On their own k-mesh, these sums have 0.55 states per eV and atom at the Fermi level.", "The resistivity times λ is 12.8 × 10⁻¹⁶ Ω m² along a, 14.9 along b and 51.3 along c, with a harmonic mean of 18.2.", "The remaining notes are on the crystal's structure and ground state.", "Another structure of this formula, one from Alexandria in space group R-3m, lies 21 meV per atom below the crystal."]}, "run_times": {"this_property": ["r²SCAN single point with band energies (8 atoms, 200 k-points, bands at 69 k-points): 22 s on 4 vCPUs (AMD EPYC).", "r²SCAN single point with band energies, 9 runs (8 atoms, 200 k-points): from 10 s (bands at 168 k-points) to 27 s (bands at 1,336 k-points) on 16 vCPUs, summing to 2.7 min.", "BoltzTraP2, band interpolation and Boltzmann transport, 5 runs (8 atoms): from 3 s (4 bands, 69 irreducible k-points) to 38 s (5 bands, 2,673 irreducible k-points) on 4 vCPUs (AMD EPYC), summing to 58 s.", "Together these used 48 vCPU-minutes."]}}